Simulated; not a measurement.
{"formula": "Ta5GeB2", "space_group": "I4/mcm", "property": "plasma frequency and Fermi velocity", "method": {"name": "r²SCAN", "program": "The DFT code and BoltzTraP2 26.3.1", "known_error": "In our tests on 28 metals, its plasma frequencies missed the measured ones by 13% in the median and were mostly too high, most of all in the magnets Fe and FeSn, at 1.7 and 2.6 times the measured."}, "notes": ["BoltzTraP2 interpolated the bands from 288 irreducible k-points. The sums over the Fermi surface are at 300 K, without spin–orbit coupling. The plasma frequency is Drude's, unscreened. All electrons are taken to have one mean free path λ, which isn't calculated. Correlations that make electrons heavier are left out."], "values": {"plasma_frequency_eV": 3.55, "rms_fermi_velocity_1e5_m_per_s": 4.76, "resistivity_times_mean_free_path_1e-16_ohm_m2": 19.5, "lowest_plasma_frequency_eV": 3.49, "highest_plasma_frequency_eV": 3.58, "resistivity_times_mean_free_path_along_best_axis_1e-16_ohm_m2": 18.5, "resistivity_times_mean_free_path_along_worst_axis_1e-16_ohm_m2": 21.8}, "structure": {"cell": {"a": 6.248, "c": 11.614}, "sites": [["Ta", "4c", 0, 0, 0], ["Ta", "16l", 0.166, 0.666, 0.1373], ["Ge", "4a", 0, 0, 0.25], ["B", "8h", 0.3803, 0.8803, 0]], "relaxed_in": "r²SCAN", "starting_structure": "a calculated one from the Materials Project"}, "ground_state": {"method": "r²SCAN", "program": "dft", "energy_above_hull_meV_per_atom": 0, "magnetic_order": "none"}, "notes_on_the_results": {"notes": ["The plasma frequency is 3.58 eV in the ab plane and 3.49 along c, with a root mean square of 3.55.", "The resistivity times λ is 18.5 × 10⁻¹⁶ Ω m² in the ab plane and 21.8 along c, with a harmonic mean of 19.5."]}, "run_times": {"this_property": ["r²SCAN single point with band energies, 5 runs (16 atoms, 200 k-points): from 9 s (bands at 46 k-points) to 23 s (bands at 320 k-points) on 16 vCPUs (AMD EPYC), summing to 81 s.", "BoltzTraP2, band interpolation and Boltzmann transport, 3 runs (16 atoms, 7 bands): from 4 s (46 irreducible k-points) to 4 s (288 irreducible k-points) on 4 vCPUs (AMD EPYC), summing to 12 s.", "Together these used 22 vCPU-minutes."]}}